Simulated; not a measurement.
{"fragment": "SiBr2Cl", "formula": "SiBr2Cl", "face": "ZrSi₂(021)", "about": "Part of a network of reactions for the thermal atomic layer deposition of ZrSi2 on itself. The slab was cut from the crystal at rev-vdW-DF2's lattice (a = 3.698, b = 14.789, c = 3.674 Å), and is 8.9 Å thick, with its lowest 56% of atoms held and Si outermost. In rev-vdW-DF2 it had the lowest surface energy, by only 2.8%, of 36 endings of 9 low-index faces that aren't polar, each in its smallest cell, at chemical potentials midway between those of the film's equilibria with its two neighbouring solids. In rev-vdW-DF2's tests of this slab with Cl, CO and an adatom, a finer k-mesh than the energies' moved an energy of adsorption by up to 0.02 eV (1.3%), a wider cell (where the site was the same) by 0.03 eV (2.3%), and more held layers by 0.10 eV (7.1%), where the percentages are of those energies' mean size. By rev-vdW-DF2's static energies this ending would take up more Si even at the film's Si-poor limit, so a lone fragment here binds to a face that would probably be partly covered.", "method": "Plane-wave PAW DFT. rev-vdW-DF2 made the structures and vibrations, from starts that learned potentials proposed, and r²SCAN+rVV10, optB88-vdW and RPBE are single points on those structures. optB88-vdW is close kin to rev-vdW-DF2, so their agreement shows little, and RPBE has no dispersion, so it binds large fragments too weakly. A star marks what is adsorbed. Each fragment is alone in its cell on a clean face, where a film that grows is crowded and rough. Energies are electronic, with no zero-point energy unless they say so. The slab is Zr18Si36, with its lowest 30 atoms held, in a cell of 0.92 nm² by 25 Å, with a dipole correction. Its k-mesh is 2×2 shifted for structures and 3×3 for energies, which are extrapolated from a Gaussian smearing of 0.2 eV. Each energy had a search for lower electronic states. rev-vdW-DF2's also tested for a magnet, and the other methods have spin only where it found one. Free molecules and solids were relaxed in rev-vdW-DF2 too, in cells and meshes of their own, and each method has one cutoff for them and the slab. Atoms count as bonded within 1.22 times the sum of their covalent radii plus 0.1 Å, and hollows of different stacking aren't told apart. Wavenumbers are with the slab held still, so by the reduced mass the stretch of a bond to one of its atoms is too low, by up to about half where that atom is much the lighter.", "search": "The learned potential PET-MAD relaxed 112 starts, which were made by docking it at random sites. It then tried 64 changes to the lowest. Another learned potential relaxed 144 more starts. DFT relaxed 5 of the proposed structures.", "known_errors": ["Against 9 binding energies of H, O and small molecules on Ru, Rh and Ir, derived from measurements, the mean absolute error was 0.33 eV (29% of the mean size) in rev-vdW-DF2, 0.49 (43%) in r²SCAN+rVV10, 0.33 (29%) in optB88-vdW and 0.29 (25%) in RPBE. In rev-vdW-DF2, all of them were too strong. RPBE's error is mostly that of NH₃ and two alkanes, which it binds too weakly or not at all. In rev-vdW-DF2, 7 differences between them of over 0.2 eV (0.61 on average) were 25% off, and 100% had the right sign. So rev-vdW-DF2 missed our pass mark (0.2 eV and 25%, with differences under 50% off and 85% right in sign). Trends between faces are barely tested. No measured case had a halogen, a precursor or a large ligand, or was on Mo or a compound.", "A random 75 early fragments were searched again, about three times as hard and from another seed. In rev-vdW-DF2 that found a state over 0.1 eV lower (3% of a mean formation energy) in 6 of them, by at most 0.8 eV. The larger ones among them had had about 50 to 65 starts on PET-MAD, where later ones have 112."], "first_starts_that_became_something_else_on_PET-MAD": {"SiBrCl* + Br*": 32, "SiBr2* + Cl*": 6, "SiCl* + 2 Br*": 1, "SiBr* + Br* + Cl*": 1}, "formation_energy_eV": {"reaction": "HCl(g) + SiH4(g) + 2 HBr(g) → SiBr2Cl* + 3.5 H2(g)", "rev-vdW-DF2": -3.56, "r²SCAN+rVV10": -3.72, "optB88-vdW": -3.67, "RPBE": -2.34, "range": "1.38 eV, 42% of their mean size (0.16 eV without RPBE)", "signs": "agree"}, "in_rev-vdW-DF2": {"bonded": "Si to 1 Si; Br to 1 Zr", "bonds_to_the_slab_Å": {"Si2–Si(s)": [2.31], "Br3–Zr(s)": [3.15]}, "own_bonds_Å": {"Cl1–Si2": 2.07, "Si2–Br3": 2.29, "Si2–Br4": 2.24}, "bader_charge_e": -0.47, "bader_charges_e": {"Cl1": -0.73, "Si2": 1.54, "Br3": -0.64, "Br4": -0.64}, "work_function_eV": {"clean": 4.95, "with_it": 4.9}, "d_band_centre_of_the_bonded_atoms_when_clean_eV": 1.31, "largest_move_of_a_slab_atom_Å": 0.26, "wavenumbers_cm-1": "23 32 38 56 64 93 110 134 209 378 420 513", "poses_and_their_eV_above_it_on_the_structures_mesh": [["Si to 1 Si; Br to 1 Zr", 0.0], ["Cl to 1 Zr; Si to 1 Si", 0.01], ["Si to 1 Si", 0.22], ["Cl to 1 Zr; Si to 1 Si; Br to 1 Si and 1 Zr", 0.27]], "structure_Å": "Cl1 0.00 0.00 2.65; Si2 0.31 1.80 1.68; Br3 -1.52 3.11 2.11; Br4 2.06 2.76 2.70; Si(s) 0.48 1.70 -0.62; Zr(s) -1.85 3.28 -1.01"}, "run_times": ["a search for a fragment's poses with the learned potential PET-MAD (58 atoms): 687 s on 16 vCPUs (Intel Xeon).", "relaxations with a learned potential, and not DFT (58 atoms): 19 s on one shared H100.", "rev-vdW-DF2 relaxation of a slab, 6 runs (54 to 58 atoms): 18 to 140 s each on 16 vCPUs (AMD EPYC, Intel Xeon).", "rev-vdW-DF2 single point on a slab, with a search for lower electronic states, 4 runs (54 to 58 atoms): 11 to 192 s each on 16 vCPUs (AMD EPYC, Intel Xeon).", "r²SCAN+rVV10 single point on a slab, with a search for lower electronic states, 2 runs (54 to 58 atoms): 50 to 105 s each on 16 vCPUs (AMD EPYC, Intel Xeon).", "optB88-vdW single point on a slab, with a search for lower electronic states, 2 runs (54 to 58 atoms): 50 to 70 s each on 16 vCPUs (Intel Xeon).", "RPBE single point on a slab, with a search for lower electronic states, 2 runs (54 to 58 atoms): 16 to 18 s each on 16 vCPUs (AMD EPYC).", "rev-vdW-DF2 force constants of an adsorbate by finite differences in the DFT code (58 atoms): 129 s on 16 vCPUs (AMD EPYC)."]}